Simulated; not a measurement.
{"formula": "Sr2LaIrO6", "space_group": "C2/m", "property": "band gap", "method": {"name": "HSE06, without phonons or spin–orbit coupling", "program": "dft", "known_error": "In our one test on a magnet of a 4d or 5d metal HSE06's gap was about 2 eV wider than the measured one, and in 44 magnetic insulators of 3d metals it missed by 0.7 eV on average."}, "notes": ["Whether the gap is direct is judged in the zone of the magnetic cell, which is twice as large as the crystal's primitive cell and folds its bands.", "HSE06 with spin–orbit coupling isn't set up here for magnets.", "Spin–orbit coupling, which is left out, may change this gap.", "An atomic sphere holds only a third to three quarters of a 4d or 5d ion's spin.", "The remaining notes are on the crystal's structure and ground state.", "The ground state's two gaps alone don't show whether spin–orbit coupling has inverted the bands.", "The magnetic orders were compared without spin–orbit coupling, which is strong on Ir, and can change which is lowest.", "r²SCAN can choose the wrong magnetic order, or give one to a crystal that really has none."], "caution": "Some of these results are doubtful; see the notes after them.", "structure": {"cell": {"a": 10.065, "b": 5.94, "c": 6.009, "beta": 124.29}, "sites": [["Sr", "4i", 0.2428, 0, 0.7204], ["La", "2a", 0, 0, 0], ["Ir", "2d", 0, 0.5, 0.5], ["O", "4i", 0.2826, 0, 0.1847], ["O", "8j", 0.0573, 0.265, 0.3303]], "relaxed_in": "r²SCAN", "starting_structure": "a guess, made by putting other elements into a structure that a learned potential had relaxed, and scaling its cell"}, "values": {"band_gap_eV": 1.44, "gap_type": "direct", "least_direct_gap_eV": 1.44, "band_gap_with_spin_orbit_eV": null, "sizes_of_the_largest_moments_within_atomic_spheres_μB": {"Ir": 0.92, "O": 0.17}}, "ground_state": {"method": "r²SCAN", "program": "dft", "energy_above_hull_meV_per_atom": 41, "band_gap_eV": 0.19, "band_gap_with_spin_orbit_eV": 0.29, "magnetic_order": "antiferromagnetic"}, "notes_on_the_results": {"notes": ["HSE06 can hold up moments and open a false gap in a compound of a 4d or 5d metal that is really a metal, as many ruthenates and molybdates are.", "The remaining notes are on the crystal's structure and ground state.", "Another structure of this formula, one built by analogy with a form of Sr₂CeIrO₆, in space group P2_1/c, lies 7 meV per atom below the crystal.", "By the formula's charges, its Ir has four 5d electrons, and in an octahedron spin–orbit coupling usually leaves such an ion with no moment (J = 0). So the real crystal may well have no moments on Ir, and no order of them. In our tests K₂OsBr₆ and Ba₂YIrO₆ kept their moments even with the coupling, though both are really non-magnetic (Warzanowski et al., doi:10.1103/PhysRevB.108.125120, 2023; and Hammerath et al., arXiv:1707.06027, 2017)."]}, "run_times": {"this_property": ["HSE06 single point with band energies, 2 runs (20 atoms, 24 k-points, spin-polarised): 36 s (bands at 5 k-points) and 43 s (bands at 4 k-points) on 16 vCPUs (AMD EPYC)."]}}